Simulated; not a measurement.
{"formula": "PaSe2BrCl", "space_group": "P-1", "property": "magnetic ground state among collinear orders", "method": {"name": "r²SCAN+rVV10", "program": "dft", "known_error": "On compounds of Ce, Yb and the actinides in our tests, it told rightly whether a magnet has a net moment or is an antiferromagnet in 29 of 41, and gave moments to 30 of 43 that have no magnetic order. Its competing phases and elements may have used any of our builds. Put on one zero, their energies agreed within 0.13 meV per atom in nine of ten, but about one magnetic run in fifty ended in another state."}, "notes": ["The moments are spins alone, and a site's is that within a sphere whose radius is about 0.4 of its atom's shortest bond.", "Few compounds of Pa have been made, so a missing competing phase is likelier than usual.", "A partly filled 5f shell has several states in r²SCAN, and a calculation can end in one that is up to 0.1 eV per atom above the lowest, with another gap and another ranking of the magnetic orders.", "The moments on protactinium are the spins alone, without the orbital moment, which opposes the spin and is usually as large or larger. The real moments on protactinium, and their order, may be quite different, or they may vanish.", "r²SCAN puts the filled 5f levels of protactinium too high and the empty ones too low, so the real gap may be much wider than r²SCAN's, as it was by 1.5 to 2 eV in our tests of three dioxides."], "caution": "Some of these results are doubtful; see the notes after them.", "values": {"magnetic_order": "ferromagnetic", "kind_of_order_is_decided_in_this_method": false, "net_moment_μB_per_formula_unit": 1.0, "magnetisation_T": 0.077, "site_moments_μB": {"Pa": 0.9}}, "structure": {"cell": {"a": 6.998, "b": 7.358, "c": 7.418, "alpha": 66.61, "beta": 67.99, "gamma": 61.93}, "sites": [["Pa", "2i", 0.1335, 0.2117, 0.5044], ["Se", "2i", 0.0634, 0.5976, 0.1627], ["Se", "2i", 0.2616, 0.4635, 0.6297], ["Br", "2i", 0.4122, 0.8433, 0.7597], ["Cl", "2i", 0.1697, 0.9836, 0.2656]], "relaxed_in": "r²SCAN+rVV10", "starting_structure": "a calculated one from the Open Quantum Materials Database"}, "ground_state": {"method": "r²SCAN+rVV10", "program": "dft", "energy_above_hull_meV_per_atom": 39}, "notes_on_the_results": {"notes": ["By their coarse meshes of k-points, the list's energies can be several meV off.", "The magnetic order is undecided, since the lowest states are too close to rank with confidence. One of them has opposed spins and no net moment, and the values are for another.", "This is the lowest state found from 23 collinear starts. The list's distances and energies, per Pa, are from rougher runs with fewer k-points, on the structure relaxed from parallel spins. With the full k-points, and relaxed only where that promised a gain, the best other state lies 0.1 meV per Pa higher. In the rougher runs, an opposed order at +2.4 meV per Pa has a gap in r²SCAN+rVV10 that is 0.21 eV wider than parallel spins'. The list leaves out further states, from +1.7 up.", "Its bands and formation energy have no values with spin–orbit coupling, since the further runs for that didn't find the crystal's magnetic state again.", "The sizes of their spin moments in μB with the coupling, and in brackets without it, are: Pa 0.81 (0.90), net 0.93 (1.00) per formula unit."]}}